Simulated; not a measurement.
{"formula": "Ni3Ge", "space_group": "Pm-3m", "property": "core-level shift in X-ray photoemission", "of": {"line": "Ni 2p", "reference": "NiAl, in space group 221"}, "method": {"name": "r²SCAN without spin–orbit coupling, with a core electron lifted to the Fermi level on one atom in a supercell of 64 atoms, and the valence electrons relaxed (ΔSCF). Our own script subtracts the reference crystal's result", "program": "VASP 6.6.1", "known_error": "In our tests on 43 lines of metals it missed the measured shifts by 0.3 eV on average, and Pd's and Pt's in intermetallics were about 0.6 too high."}, "notes": ["A positive shift is a higher binding energy than the reference's. The initial-state part is from the level's depth in the ground state, and the screening part is positive where the hole is screened less well than in the reference. Satellites, vibrations and surfaces are left out.", "The level's depth is from the crystal's own cell, and the screening part from two runs of the supercell with the same settings, with the hole and without. There the hole's atom is a species of its own, and the others may have softer PAW files.", "The reference was calculated at its measured structure."], "caution": "The crystal's structure or ground state is in some doubt; see the notes after the results.", "values": {"binding_energy_from_the_fermi_level_eV": 852.28, "binding_energy_shift_eV": -0.52, "initial_state_part_eV": -0.25, "screening_part_eV": -0.27, "counted_from": "the Fermi level", "reference_counted_from": "the Fermi level"}, "structure": {"cell": {"a": 3.533}, "sites": [["Ni", "3c", 0, 0.5, 0.5], ["Ge", "1a", 0, 0, 0]], "relaxed_in": "r²SCAN", "starting_structure": "a calculated one from the Materials Project"}, "ground_state": {"method": "r²SCAN", "program": "our DFT code", "energy_above_hull_meV_per_atom": 0, "magnetic_order": "none"}, "notes_on_the_results": {"notes": ["The remaining notes are on the crystal's structure and ground state.", "Learned potentials relaxed some other structures of this formula and put them higher, and DFT didn't calculate them, so one may still be lower."]}, "run_times": {"this_property": ["VASP, r²SCAN ground state with its core levels, 2 runs: 30 s (4 atoms, 4,394 k-points) and 33 s (2 atoms, 8,788 k-points) on 16 vCPUs.", "VASP, r²SCAN ΔSCF core-level binding energy from a ground state and a core-hole run, 2 runs (4×4×4 k-mesh): 3.7 min (32 atoms) and 35 min (64 atoms) on 16 vCPUs (AMD EPYC).", "Together these used 11 vCPU-hours.", "Its runs, timed or not, include those on its reference."]}}